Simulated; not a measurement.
{"material": "amorphous Sm₀.₉Ta₀.₁O₁.₆ on GaN", "family": "amorphous insulators on GaN and silicon carbide", "design": {"channel": "GaN", "host": "Sm", "guest": "Ta", "share": 0.1, "nitrogen": 0}, "what": "band alignment of amorphous Sm₀.₉Ta₀.₁O₁.₆ on GaN(0001)", "method": "The line-up is the mean of 10 stacks in r²SCAN, and the insulator's edges are the median of 6 vibrating cells in dielectric-dependent PBE0. All were quenched with the learned potential PET-MAD. The channel's edges are HSE06's, with spin–orbit coupling. The code is our DFT code, but for the channel's lattice and spin–orbit shift and the permittivity, which are VASP's. The interfaces are abrupt, with no interlayer. A stack has a gap if r²SCAN gives it over 0.3 eV at its one k-point. The others are averaged in, and the barriers are unsound if they are the majority. The optical permittivity is from r²SCAN in VASP.", "check_against_measurements": {"summary": "Barriers for holes were compared with 18 photoemission values from three groups, mostly of simple oxides on GaN. A change of insulator within one group's values was 0.63 eV off, against 1.03 eV for predicting no change, but among the metal oxides alone it was hardly better than predicting no change. Barriers for electrons failed the same check (1.6 eV off, no better than no change), and oxynitrides, the interface's own dipole and the other properties are unchecked.", "properties": {"barrier for holes": {"bar": "missed, with an error in a change of 0.63 eV, where 0.5 was allowed and predicting no change gives 1.03", "least_change_taken_as_resolved": "0.65 eV"}}, "failed": {"barrier for electrons": "an error in a change of 1.63 eV, against a bar of 0.50 and 1.60 for predicting no change"}}, "known_limit": "Against 12 measured cases on GaN and SiC, ten of this method's conduction edges were within about 0.8 eV, as often high as low. MgO's was about 3 eV too low, and that of an oxide of Al and Ti 1.5 eV too high. So a change in the barrier for electrons between insulators was no better than predicting none. Where our DFT code holds a lanthanide's 4f shell in the core, it uses pslibrary's PAW files with an added f projector. That projector was set by agreement with VASP, so a repeat in VASP isn't wholly independent.", "caveats": ["The learned potential treated Sm as Y. DFT has Sm with its 4f shell in the core, so the edges leave out any 4f levels.", "By our own rule, a cell is partly crystallised if its cations' strongest Bragg peak is over half a perfect crystal's. Glassy ones have 0.15 to 0.4 of it, and some lie between.", "The hybrid's gaps of these glasses can miss those of real films by about 2 eV either way. Silica's is 9.9 eV against a measured 8.9 (Afanas'ev and Stesmans, 2000), and MgO's barriers on GaN are 2.3 eV for holes and 0.1 for electrons, against a measured 1.2 and 2.8 (Supardan and colleagues, 2019)."], "percent_of_stacks_with_a_gap": 100.0, "channel_gap_ev": 3.154, "values": {"electron_barrier_ev": 1.304, "hole_barrier_ev": 0.899, "insulator_gap_ev": 5.357, "density_g_cm3": 7.264, "optical_permittivity": 4.015}, "standard_errors_of_sampling": {"electron_barrier_ev": 0.152, "hole_barrier_ev": 0.143, "insulator_gap_ev": 0.109, "density_g_cm3": 0.047, "optical_permittivity": 0.03}, "partly_crystallised_but_counted_with_the_rest": {"stacks": "0 of 10", "cells_of_the_glass": "1 of 6"}, "definitions": "The barrier for holes is the channel's valence edge less the insulator's, and that for electrons is the insulator's conduction edge less the channel's. By our own rule, the glass's valence edge passes over one filled level for every 20 anions, which in oxides usually puts it 0.2 to 0.7 eV under the highest, and with nitrogen can put it further. Its conduction edge passes over up to as many empty levels that are spread over fewer than ten atoms.", "run_times": ["r²SCAN and HSE06 on the channel's crystal in our DFT code (4 atoms): 11 s on 16 vCPUs (Intel Xeon).", "melt, quench and vibrations of the glass with PET-MAD, 6 runs (99 atoms): 918 to 1,088 s each on 4 vCPUs (Intel Xeon).", "r²SCAN relaxation of the glass in our DFT code, 6 runs (99 atoms): 231 to 822 s each on 16 vCPUs (AMD EPYC, Intel Xeon).", "levels of the glass in our DFT code, once with HSE06 and twice with dielectric-dependent PBE0, 6 runs (99 atoms): 225 to 542 s each on 16 vCPUs (AMD EPYC, Intel Xeon).", "melt and quench of the insulator on the channel with PET-MAD, 10 runs (281 atoms): 718 to 1,325 s each on 16 vCPUs (AMD EPYC, Intel Xeon).", "r²SCAN relaxation of the stack in our DFT code, 10 runs (371 atoms): 453 to 1,570 s each on 16 vCPUs (AMD EPYC, Intel Xeon)."]}